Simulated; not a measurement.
{"formula": "In2Te3", "space_group": "Imm2", "property": "the electronic and static permittivities, Born charges and optical vibrations at Γ", "method": {"name": "the dielectric response, starting from the crystal as relaxed in PBEsol", "program": "our DFT code", "as_run": ["Our DFT code calculated the response to a field and the vibrations at Γ by perturbation theory in PBEsol, for the relaxed crystal."], "in_general": "Perturbation theory gives the electronic permittivity and, except in most magnets, the Born charges. Where it can't take the ground state's functional, another stands in. Harmonic vibrations give the ions' part. Against measurements, r²SCAN's electronic permittivity was typically 5% off (HSE06's 2%), at worst 31% high or 66% low, and the top frequency 3%. Across 120 crystals, r²SCAN's static permittivity was typically 4% off below 20, and 21% above. Our DFT code gives the electrons' response and force constants. A repeat uses VASP. Our own scripts take slopes where runs give only forces or Berry phases, impose symmetry and sum rules, find the modes, and apply Gonze and Lee's formulas.", "caveats": ["In our tests r²SCAN's ε∞ was 7% above measurement in GaAs, but 29% in Cu₂O, whose band edge has d states.", "The real crystal is zinc blende with a third of its In sites empty, at random or in a large superstructure. This is a small ordered model of it, in Imm2."]}, "notes": ["Our DFT code calculated the response to a field and the vibrations at Γ by perturbation theory in PBEsol, for the relaxed crystal."], "caution": "Some of these results are doubtful; see the notes after them.", "values": {"electronic_permittivity": null, "static_permittivity": null, "refractive_index": null, "birefringence": null, "lowest_optical_vibration_at_Γ_in_cm⁻¹": null, "highest_vibration_at_Γ_without_the_longitudinal_shift_in_cm⁻¹": null, "highest_vibration_at_Γ_with_the_longitudinal_shift_in_cm⁻¹": null}, "structure": {"cell": {"a": 4.361, "b": 13.042, "c": 6.154}, "sites": [["In", "4d", 0, 0.1603, 0], ["Te", "2a", 0, 0, 0.2879], ["Te", "4d", 0, 0.3545, 0.2032]], "relaxed_in": "PBEsol", "starting_structure": "a calculated one from the Materials Project"}, "notes_on_the_results": {"notes": ["This tool's values are printed only as calculated, and are too unsure to count as results. In PBEsol the least direct gap is only 0.14 eV, which is under the limit that we set for relying on the response to a field.", "Electronic permittivity ε∞, with the ions held: 15.14 along a, 12.13 along b and 12.83 along c, with a mean of 13.37. Well below the gap and above the vibrations, the mean gives a refractive index of 3.656, and the birefringence is 0.408. In PBEsol, whose gaps are usually too narrow, the least direct gap is only 0.14 eV, so the index and the figures that follow from it may be too large. In our tests r²SCAN's ε∞ was 7% above measurement in GaAs, but 29% in Cu₂O, whose band edge has d states.", "Born charges in e, as means over directions: In +2.82, Te1 −1.75 (principal values −2.68, −2.18 and −0.38), Te2 −1.94 (principal values −2.64, −2.60 and −0.59). For a shift and a field along c they are +2.81, −2.18 and −1.72.", "Static permittivity, with the ions free and the cell held: 20.1 along a, 14.7 along b and 15.6 along c, with a mean of 16.8. Of the 3.46 that the ions add to the mean, 1.28 comes from the vibration at 135 cm⁻¹ (kinetic energy 52% In and 48% Te), 0.68 from that at 158 cm⁻¹ (51% In and 49% Te) and 0.47 from that at 175 cm⁻¹ (56% In and 44% Te). The lowest vibration that adds 0.1 or more is at 24 cm⁻¹ (89% Te and 11% In), and adds 0.39. The polar vibrations' mean frequency, weighted by what each adds and taken over inverse squares, is 65 cm⁻¹.", "Optical vibrations at Γ, without the longitudinal shift, in cm⁻¹: 24*, 45, 58*, 70*, 96*, 124*, 135*, 136, 158*, 159*, 175*, 179*. Those marked * are infrared-active. The lowest one's kinetic energy is 89% Te and 11% In, and the highest one's 60% In and 40% Te. With the field that a long polar wave brings, the highest frequency in any direction is 187 cm⁻¹."], "on_the_method": {"caveats": ["This tool's values are printed only as calculated, and are too unsure to count as results.", "In PBEsol, whose gaps are usually too narrow, the least direct gap is only 0.14 eV, so the index and the figures that follow from it may be too large."]}}, "run_times": {"this_calculation": ["Our DFT code, PBEsol DFPT Γ-point phonons, permittivity and Born charges with their ground state (5 atoms, 240 k-points, 4,800-point non-uniform k-mesh for the field's response in a reduced basis): 5.7 min on 32 vCPUs (Intel Xeon)."]}}